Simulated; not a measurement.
{"formula": "Na2CdSnS4", "space_group": "I-4", "property": "relaxed structure and ground state", "method": {"name": "SCAN", "program": "VASP 6.6.1", "in_general": "The crystal is relaxed with density functional theory in VASP, a plane-wave PAW code, using SCAN, a meta-GGA functional, with spin. DFT starts from a learned potential's guess (PET-MAD or PET-OMat) where that lies near the starting structure, and from the starting structure too where the guess goes far. A few collinear magnetic orders are tried wherever a moment survives, and the relaxation keeps the starting symmetry unless such an order lowers it. All this is at 0 K, for perfectly ordered crystals, without zero-point energy, spin–orbit coupling, a Hubbard U or long-range dispersion forces. VASP gives the energies, forces and stresses, and our own optimiser moves the atoms and the cell, with the stress corrected for the finite cutoff."}, "structure": {"cell": {"a": 6.413, "c": 10.268}, "sites": [["Na", "2a", 0, 0, 0], ["Na", "2c", 0, 0.5, 0.25], ["Cd", "2b", 0, 0, 0.5], ["Sn", "2d", 0, 0.5, 0.75], ["S", "8g", 0.2122, 0.2644, 0.6261]], "relaxed_in": "SCAN", "starting_structure": "a calculated one from the Materials Project", "before_relaxation": {"space_group": "C2", "cell": {"a": 9.004, "b": 10.498, "c": 6.467, "beta": 133.8}, "sites": [["Na", "2a", 0, 0, 0], ["Na", "2b", 0, 0.2537, 0.5], ["Cd", "2a", 0, 0.4873, 0], ["Sn", "2b", 0, 0.7374, 0.5], ["S", "4c", 0.2115, 0.6117, 0.4719], ["S", "4c", 0.2296, 0.8597, 0.9403]]}}, "values": {"volume_Å3_per_atom": 26.4, "density_g_per_cm3": 3.19, "formation_energy_eV_per_atom": -0.933, "band_gap_eV": 2.41, "least_direct_gap_eV": 2.41, "magnetic_order": "none"}, "notes_on_the_results": {"notes": ["Relaxed Na₂CdSnS₄: space group I-4, 8 atoms in the primitive cell, 26.40 Å³ per atom, 3.19 g/cm³", "The crystal began in space group C2 with 8 atoms in the primitive cell, and ended within 0.03 Å of this higher symmetry.", "Neighbours: Na1 has 4 S at 2.71 Å [NaS₄ tetrahedron, angles 103 to 123°]. Na2 has 4 S at 2.81 Å [NaS₄ tetrahedron, angles 102 to 126°]. Cd has 4 S at 2.53 Å [CdS₄ tetrahedron, angles 105 to 118°]. Sn has 4 S at 2.40 Å [SnS₄ tetrahedron, angles 106 to 116°]. S has 1 Sn at 2.40 Å, 1 Cd at 2.53 Å and 2 Na at 2.71 and 2.81 Å.", "Formation energy: −0.933 eV per atom, from bcc Na (space group Im-3m), hcp Cd (space group P6_3/mmc), grey Sn (space group Fd-3m) and orthorhombic S₈ (space group Fddd).", "Magnetism: no moments survive from a start with parallel spins.", "Band gap (SCAN): 2.41 eV, direct, at Γ."]}, "run_times": {"this_calculation": ["VASP, SCAN single point (8 atoms, 3×3×3 k-mesh, spin-polarised, light settings): 4.4 min on 4 vCPUs (AMD EPYC).", "The learned potential PET-OMat, finite-difference Hessian to precondition DFT's relaxation, 3 runs (8 atoms): 10 to 13 s each on 4 vCPUs (AMD EPYC), summing to 35 s.", "VASP, SCAN relaxation, 3 runs (8 atoms): from 3.6 min (3×3×3 k-mesh, 3 steps) to 13 min (5×5×5 k-mesh, 9 steps) on 16 vCPUs (AMD EPYC), summing to 22 min.", "VASP, SCAN single point with band energies (8 atoms, 48 k-points, bands at 114 k-points): 4.4 min on 16 vCPUs (AMD EPYC).", "Together these used 7.5 vCPU-hours."]}}